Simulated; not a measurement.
{"formula": "TiSn2", "space_group": "I4/mcm", "property": "magnetic ground state among collinear orders", "method": {"name": "r²SCAN", "program": "dft", "known_error": "On metals with no moment on V to Ni or in an f shell in our tests, it told rightly whether a magnet has a net moment or is an antiferromagnet in 4 of 7, gave moments to 7 of 18 that have no magnetic order, and made weak magnets' moments several times too large. Its competing phases and elements may have used any of our builds. Put on one zero, their energies agreed within 0.13 meV per atom in nine of ten, but about one magnetic run in fifty ended in another state."}, "notes": ["The moments are spins alone, and a site's is that within a sphere whose radius is about 0.4 of its atom's shortest bond.", "The values with spin–orbit coupling rest on a further run, with no atom moved and the spins started along c. All the others leave it out.", "r²SCAN puts grey tin, the reference for Sn, about 0.1 eV per atom too far below white tin, the metal (against the real difference in Mehl et al., arXiv:2010.07168). So a metal's formation energy can be about 0.1 eV too high for each Sn atom, as our fit to measured intermetallics also finds, with a wide scatter. That changes its energy above the hull only where elemental Sn is a competing phase."], "caution": "Some of these results are doubtful; see the notes after them.", "values": {"magnetic_order": "antiferromagnetic", "kind_of_order_is_decided_in_this_method": true, "net_moment_μB_per_formula_unit": 0.0, "site_moments_μB": {"Ti": [0.66, -0.66]}, "with_spin_orbit": {"sizes_of_spin_moments_μB": {"Ti": 0.64}}, "without_it_on_the_same_k_points": {"sizes_of_spin_moments_μB": {"Ti": 0.64}}, "list_of_orders": [{"order": "the ground state's order (spins opposed in all of the Ti–Ti pairs at 2.92 Å)", "energy_meV_per_magnetic_atom": -10.2}, {"order": "no moments", "energy_meV_per_magnetic_atom": 0}]}, "structure": {"cell": {"a": 6.919, "c": 5.842}, "sites": [["Ti", "4a", 0, 0, 0.25], ["Sn", "8h", 0.2001, 0.7001, 0]], "relaxed_in": "r²SCAN", "starting_structure": "a calculated one from the Alexandria database"}, "ground_state": {"method": "r²SCAN", "program": "dft", "energy_above_hull_meV_per_atom": 69}, "notes_on_the_results": {"notes": ["By their coarse meshes of k-points, the list's energies can be several meV off.", "Another structure of this formula, one from Alexandria in space group Fddd, lies 26 meV per atom below the crystal.", "Spins are opposed in all of the Ti–Ti pairs at 2.92 Å. The spins form alternating (001) layers, 2.9 Å apart. Only some starts reach its moments, and DFT often gives such a metal moments that the real one lacks, so this one's may not be real.", "This is the lowest state found from 16 collinear starts. The list's distances and energies, per Ti, are from rougher runs with fewer k-points, on one structure close to the final one. With the two compared states relaxed and with the full k-points, this state lies 7.4 meV per Ti below the state without moments."]}}